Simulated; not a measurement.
{"property": "binding energies and charge levels of a defect pair", "host": "monoclinic ZrO₂", "formula": "ZrO2", "space_group": "P2_1/c", "defect": "Al on a site of Zr next to Mg on a site of Zr", "symbol": "Al_Zr–Mg_Zr", "method": "The defects' values and the gaps are calculated by DFT, and not measured. The main ones are the hybrid HSE06's, with PBE0's and r²SCAN's beside them where those were obtained. The program is the DFT code, a plane-wave PAW code, at 420 eV, with one mean-value k-point in each supercell. In every functional the cell is held at r²SCAN's lattice, and the host's sites and the distances between them are r²SCAN's. At each charge r²SCAN relaxed many starts in the small cell (sites, bonds made or broken, spins and random moves), and the best of those in the main cell. HSE06 then relaxed the best few at the charges that might be stable, with further starts where a carrier might settle on one atom. PBE0, whose gap is wider, relaxed HSE06's lowest states again. Charged cells have Kumagai and Oba's correction (Phys. Rev. B 89, 195205), by our own code, with the static permittivity. Band edges are the perfect crystal's in the same functional, a hybrid's from a coarse mesh plus r²SCAN's change to a fine one, and they aren't shifted to the measured gap. As a check of the size, r²SCAN's lowest structures were relaxed again in the large cell. There is no spin–orbit coupling, dispersion term or vibrational energy. Each run's spin is collinear and fixed. Open shells with no net spin were tried only on dangling bonds in a covalent crystal, or where some moments had turned over by themselves. Holes on separate anions were mostly tried only with parallel spins, so their net spin is undecided.", "known_error": "Against 60 measured levels of pairs, most of them in Si and none a deep one in an oxide, this method's HSE06 missed by 0.09 eV on average and by at most 0.42, so close levels or spins may be in the wrong order, and 14 of the 60 came out metastable or at or beyond a band's edge. Against 18 measured binding energies HSE06 missed by 0.21 eV on average and by at most 0.74, nearly always binding too strongly. Other functionals' values weren't checked against measurements. Levels in wide-gap oxides and nitrides are probably less sure, since they move with the share of exact exchange. The large cell moved about 95% of r²SCAN's levels and bindings by 0.09 eV or less, though it tends to move a layered host's further. Searching 61 defects again, with three times the random moves, found a lower state in HSE06 for 5 of them, by 0.2 to 0.5 eV, and at 7 of 183 stable charges.", "definitions": "The two parts are nearest neighbours of their kinds of site, and an interstitial lies beside its partner or on an atom beside it. A binding energy is the separate parts' energy less the pair's, so it's positive where they attract. At a fixed charge the parts share it in the cheapest way that their counted states allow, which may leave a hole (h⁺) or an electron (e⁻) to the crystal. At a given Fermi level each has its own stable charge, and electrons come and go at that level. A neutral defect is the lowest of its neutral state and its charged ones with their carriers given to the crystal, at the band's edge or self-trapped. Each charge has the lowest sites, shape and spin that were found for it, so a level may join states on unlike sites. Levels are thermodynamic. Stable charges, structures and unlabelled values are HSE06's. A level at or just beyond an edge is of a localised state, and may lie inside the real gap, above all where HSE06's is too narrow. Another functional's values are for the same charges, from its own valence band, and may lie outside its own gap. They're left out where no such state was obtained in it, or its lowest isn't counted. A state isn't counted if a carrier has over 30% of its weight spread on the far half of the atoms, so shallow, hydrogen-like levels are missing, and such a donor or acceptor shows as charged across the gap. Nor is one in which the host breaks down at an extreme charge, by joining its anions with more holes than the parts bring or by further atoms leaving their sites, though most that have a milder charge's shape do count, as do most pairs with v_O at +2. Such states weren't searched in full. A state's energy is its cell's less the perfect cell's, with its electrons exchanged at the valence band's top and no reservoir for its atoms. Its nearest atoms are in Å from its middle. An atom's moment is the spin in its share of the cell, which can be a neighbour's dangling bond's. A small v is a vacancy.", "notes_with_values_in_HSE06_unless_they_name_another_method": ["Some of these results are doubtful; see the notes after them."], "band_gap_eV": {"HSE06": 5.21, "PBE0": 5.97, "r2SCAN": 4.16}, "binding_energies": {"at_fixed_charge": [{"reaction": "Al_Zr(+1) + Mg_Zr(+1) → Al_Zr–Mg_Zr(+2)", "doubt": "Undecided, since in HSE06 it would move by -0.7 eV with the rearranged states that aren't counted.", "binding_eV": {"HSE06": 0.87, "PBE0": 0.86}}, {"reaction": "Al_Zr(0) + Mg_Zr(+1) → Al_Zr–Mg_Zr(+1)", "binding_eV": {"HSE06": 1.06, "PBE0": 1.05}}, {"reaction": "Al_Zr(0) + Mg_Zr(0) → Al_Zr–Mg_Zr(0)", "binding_eV": {"HSE06": 1.18, "PBE0": 1.17, "r2SCAN": 1.04, "r2SCAN_in_the_large_cell": 1.05}}, {"reaction": "Al_Zr(-1) + Mg_Zr(0) → Al_Zr–Mg_Zr(-1)", "binding_eV": {"HSE06": 1.11, "PBE0": 1.11, "r2SCAN": 1.05, "r2SCAN_in_the_large_cell": 1.03}}, {"reaction": "Al_Zr(-1) + Mg_Zr(-2) → Al_Zr–Mg_Zr(-3)", "binding_eV": {"HSE06": -0.12, "PBE0": -0.12, "r2SCAN": -0.14, "r2SCAN_in_the_large_cell": -0.18}}], "by_fermi_level_in_HSE06": [{"fermi_level": "the host's own trapped hole's", "reaction": "Al_Zr(+1) + Mg_Zr(+2) + e⁻ → Al_Zr–Mg_Zr(+2)", "doubt": "Undecided, since in HSE06 it would move by -1.8 eV with the rearranged states that aren't counted.", "binding_eV": {"HSE06": 0.81}}, {"fermi_level": "mid-gap", "reaction": "Al_Zr(-1) + Mg_Zr(-2) → Al_Zr–Mg_Zr(-3)", "binding_eV": {"HSE06": -0.12}}, {"fermi_level": "the conduction band's bottom", "reaction": "Al_Zr(-1) + Mg_Zr(-2) → Al_Zr–Mg_Zr(-3)", "binding_eV": {"HSE06": -0.12}}], "between_neutral_defects_in_HSE06": {"binding_eV": {"HSE06": 1.18}, "with_their_carriers_in_the_crystal": []}, "further_apart_in_r2SCAN": {"charge": -3, "about": "Some pairings beyond nearest neighbours, on the nearest pair's kinds of site, each relaxed once at its spin, with no search. A negative energy means that it's bound more strongly.", "pairings": [{"sites_apart_Å": 4.56, "energy_above_the_nearest_pair_eV": {"r2SCAN": 0.07}}]}}, "stable_charges_in_HSE06": [2, 1, 0, -1, -3], "charge_transition_levels": [{"transition": "(+2/+1)", "above_valence_band_eV": {"HSE06": 0.35, "PBE0": 0.73, "r2SCAN": -0.29, "r2SCAN_in_the_large_cell": -0.31}, "below_conduction_band_in_HSE06_eV": 4.86}, {"transition": "(+1/0)", "above_valence_band_eV": {"HSE06": 0.54, "PBE0": 0.92, "r2SCAN": -0.14, "r2SCAN_in_the_large_cell": -0.18}, "below_conduction_band_in_HSE06_eV": 4.67}, {"transition": "(0/-1)", "above_valence_band_eV": {"HSE06": 0.98, "PBE0": 1.35, "r2SCAN": 0.25, "r2SCAN_in_the_large_cell": 0.27}, "below_conduction_band_in_HSE06_eV": 4.23}, {"transition": "(-1/-3)", "above_valence_band_eV": {"HSE06": 1.98, "PBE0": 2.36, "r2SCAN": 1.16, "r2SCAN_in_the_large_cell": 1.18}, "below_conduction_band_in_HSE06_eV": 3.23}], "levels_of_metastable_charges_between": [{"transition": "(-1/-2)", "above_valence_band_eV": {"HSE06": 2.3, "r2SCAN": 1.36}, "below_conduction_band_in_HSE06_eV": 2.9}, {"transition": "(-2/-3)", "above_valence_band_eV": {"HSE06": 1.65, "r2SCAN": 0.97}, "below_conduction_band_in_HSE06_eV": 3.56}], "parts_alone": {"Al_Zr": {"stable_charges_in_HSE06": [1, 0, -1], "charge_transition_levels": [{"transition": "(+1/0)", "above_valence_band_eV": {"HSE06": 0.54, "PBE0": 0.92, "r2SCAN": 0.0, "r2SCAN_in_the_large_cell": -0.01}, "below_conduction_band_in_HSE06_eV": 4.67}, {"transition": "(0/-1)", "above_valence_band_eV": {"HSE06": 0.91, "PBE0": 1.3, "r2SCAN": 0.26, "r2SCAN_in_the_large_cell": 0.25}, "below_conduction_band_in_HSE06_eV": 4.3}]}, "Mg_Zr": {"stable_charges_in_HSE06": [2, 1, 0, -2], "charge_transition_levels": [{"transition": "(+2/+1)", "above_valence_band_eV": {"HSE06": 0.23, "PBE0": 0.61}, "below_conduction_band_in_HSE06_eV": 4.98}, {"transition": "(+1/0)", "above_valence_band_eV": {"HSE06": 0.66, "PBE0": 1.04}, "below_conduction_band_in_HSE06_eV": 4.55}, {"transition": "(0/-2)", "above_valence_band_eV": {"HSE06": 1.36, "PBE0": 1.74, "r2SCAN": 0.57, "r2SCAN_in_the_large_cell": 0.57}, "below_conduction_band_in_HSE06_eV": 3.85}], "levels_of_metastable_charges_between": [{"transition": "(0/-1)", "above_valence_band_eV": {"HSE06": 1.71, "PBE0": 2.09, "r2SCAN": 0.77, "r2SCAN_in_the_large_cell": 0.79}, "below_conduction_band_in_HSE06_eV": 3.5}, {"transition": "(-1/-2)", "above_valence_band_eV": {"HSE06": 1.0, "PBE0": 1.39, "r2SCAN": 0.36, "r2SCAN_in_the_large_cell": 0.35}, "below_conduction_band_in_HSE06_eV": 4.2}]}}, "states": [{"method": "HSE06", "charge": 2, "stable_for_fermi_levels_eV": [0.0, 0.35], "net_spin_μB": 3, "structure": "One Mg lies 0.55 Å from a 7-fold site of Zr, with 5 O at 1.92 to 2.43 Å. One Al lies 0.54 Å from a 7-fold site of Zr, with 6 O at 1.81 to 2.04 Å. Those two atoms are 4.47 Å apart. Of the host's other atoms, these have drawn together: O–O from 2.55 to 1.31 Å. Of the host's other atoms, these have drawn apart: Zr–O from 2.07 to 3.12 Å. Its largest moments, in μB, are 0.87 on O, 0.77 on O, 0.53 on O, 0.43 on O and 0.18 on O.", "energy_eV": {"HSE06": 5920.971}, "of_which_Kumagai_Oba_correction_eV": -0.238, "nearest_atoms": ["Mg -0.35 -1.50 1.63", "Al 0.35 1.50 -1.63", "O -1.32 2.20 -1.73", "O 1.38 2.65 -2.64", "O 1.04 2.37 -0.07", "O 0.59 -2.73 2.76", "O -0.23 0.34 -3.06", "O -1.90 -2.31 0.82", "O -0.24 0.08 -0.42", "O 0.69 -0.22 0.45", "O 1.88 0.19 -1.98", "O -1.43 0.19 2.09", "O 1.03 -0.02 2.99", "O 1.05 -2.80 0.01"], "next_state_found": {"method": "HSE06", "higher_by_eV": {"HSE06": 0.0}, "net_spin_μB": 1, "structure": "One Mg lies 0.55 Å from a 7-fold site of Zr, with 6 O at 1.92 to 2.49 Å. One Al lies 0.54 Å from a 7-fold site of Zr, with 6 O at 1.81 to 2.04 Å. Those two atoms are 4.47 Å apart. Of the host's other atoms, these have drawn together: O–O from 2.55 to 1.31 Å. Of the host's other atoms, these have drawn apart: Zr–O from 2.07 to 3.12 Å. Its largest moments, in μB, are 0.87 on O, -0.78 on O, 0.53 on O, 0.43 on O and -0.13 on O. With opposed moments it may be a broken-symmetry stand-in, in which case the true spin state and the gaps to other spins may differ."}}, {"method": "HSE06", "charge": 1, "stable_for_fermi_levels_eV": [0.35, 0.54], "net_spin_μB": 2, "structure": "One Mg lies 0.57 Å from a 7-fold site of Zr, with 5 O at 1.92 to 2.37 Å. One Al lies 0.50 Å from a 7-fold site of Zr, with 6 O at 1.85 to 2.04 Å. Those two atoms are 4.49 Å apart. Of the host's other atoms, these have drawn together: O–O from 2.55 to 1.31 Å. Of the host's other atoms, these have drawn apart: Zr–O from 2.07 to 3.01 Å. Its largest moments, in μB, are 0.86 on O, 0.50 on O and 0.44 on O.", "energy_eV": {"HSE06": 5921.319}, "of_which_Kumagai_Oba_correction_eV": -0.187, "nearest_atoms": ["Mg -0.36 -1.42 1.70", "Al 0.36 1.42 -1.70", "O 1.38 2.66 -2.61", "O -1.30 2.25 -1.70", "O 0.60 -2.68 2.78", "O -0.44 0.44 -3.14", "O -1.90 -2.24 0.86", "O -0.29 0.07 -0.47", "O 1.08 2.34 -0.06", "O 0.63 -0.25 0.39", "O 1.82 0.08 -2.17", "O -1.44 0.26 2.12", "O 1.01 0.01 2.99", "O 1.08 -2.74 0.00"], "next_state_found": {"method": "HSE06", "higher_by_eV": {"HSE06": 0.61}, "net_spin_μB": 2, "structure": "One Mg lies on a 7-fold site of Zr, with 6 O at 2.07 to 2.33 Å. One Al lies 0.38 Å from a 7-fold site of Zr, with 6 O at 1.87 to 2.01 Å. Those two atoms are 3.62 Å apart. Of the host's other atoms, these have drawn together: O–O from 2.80 to 1.41 Å. Its largest moments, in μB, are 0.87 on O, 0.62 on O and 0.32 on O."}}, {"method": "HSE06", "charge": 0, "stable_for_fermi_levels_eV": [0.54, 0.98], "net_spin_μB": 1, "structure": "One Mg lies 0.32 Å from a 7-fold site of Zr, with 6 O at 2.03 to 2.36 Å. One Al lies 0.61 Å from a 7-fold site of Zr, with 5 O at 1.83 to 1.93 Å. One O lies between the sites, with 1 O at 1.30 Å, 1 Al at 1.93 Å and 1 Zr at 2.30 Å. A 3-fold site of O is empty, 2.36 Å from the Mg, 2.59 Å from the Al and 1.36 Å from the O. Its largest moments, in μB, are 0.51 on O and 0.40 on O.", "energy_eV": {"HSE06": 5921.861}, "of_which_Kumagai_Oba_correction_eV": 0, "nearest_atoms": ["Mg 1.70 1.89 -0.64", "Al -1.66 -1.30 -0.48", "O -0.43 -0.72 0.90", "O -0.44 -1.55 1.91", "O -2.56 -2.14 -1.82", "O -2.03 0.28 -1.34", "O -0.25 -2.42 -0.82", "O -2.72 -2.09 0.81", "O -0.16 2.71 -0.74", "O 2.75 3.26 -1.77", "O 0.78 0.85 -2.22", "O 2.32 3.20 0.92", "O 3.24 0.52 -1.53", "Zr 1.38 -0.45 2.29", "O 2.61 0.61 1.12", "O -2.57 0.71 1.26", "O 0.00 0.95 2.86", "O 2.18 -2.04 0.92"], "next_state_found": {"method": "HSE06", "higher_by_eV": {"HSE06": 0.03}, "net_spin_μB": 1, "structure": "One Mg lies 0.61 Å from a 7-fold site of Zr, with 5 O at 1.95 to 2.30 Å. One Al lies 0.49 Å from a 7-fold site of Zr, with 6 O at 1.85 to 2.05 Å. Those two atoms are 4.47 Å apart. Of the host's other atoms, these have drawn together: O–O from 2.55 to 1.30 Å. Of the host's other atoms, these have drawn apart: Zr–O from 2.07 to 2.97 Å. Its largest moments, in μB, are 0.49 on O and 0.44 on O."}}, {"method": "HSE06", "charge": -1, "stable_for_fermi_levels_eV": [0.98, 1.98], "net_spin_μB": 0, "structure": "One Mg lies on a 7-fold site of Zr, with 6 O at 2.06 to 2.34 Å. One Al lies 0.49 Å from a 7-fold site of Zr, with 5 O at 1.79 to 1.99 Å. One O lies between the sites, with 1 O at 1.45 Å, 1 Al at 1.90 Å and 2 Zr at 2.21 to 2.84 Å. A 3-fold site of O is empty, 2.29 Å from the Mg, 2.45 Å from the Al and 1.20 Å from the O.", "energy_eV": {"HSE06": 5922.839}, "of_which_Kumagai_Oba_correction_eV": 0.332, "nearest_atoms": ["Mg -2.00 -1.50 -0.05", "Al 1.06 1.65 -0.68", "O 1.02 0.14 0.47", "O 2.24 0.07 1.24", "O -0.58 2.36 -0.71", "O 2.16 2.77 -1.67", "O 0.41 0.61 -2.16", "O 1.80 2.63 0.87", "O -0.62 -2.85 -0.78", "O -3.45 -2.55 1.00", "O -1.04 -2.00 1.80", "O -2.48 0.09 -1.42", "O -3.03 -2.50 -1.71", "Zr 0.61 -1.04 2.29", "O -2.95 0.21 1.23", "O 2.83 0.08 -1.50", "O -0.53 0.53 2.90", "O 1.77 -2.51 0.96", "Zr 3.34 -1.40 -0.10"], "next_state_found": {"method": "HSE06", "higher_by_eV": {"HSE06": 0.26}, "net_spin_μB": 0, "structure": "One Mg lies on a 7-fold site of Zr, with 6 O at 2.04 to 2.31 Å. One Al lies 0.51 Å from a 7-fold site of Zr, with 5 O at 1.84 to 1.88 Å. One O lies between the sites, with 1 O at 1.44 Å, 1 Al at 1.84 Å and 1 Zr at 2.16 Å. A 3-fold site of O is empty, 2.34 Å from the Mg, 2.47 Å from the Al and 1.27 Å from the O."}}, {"method": "HSE06", "charge": -2, "stable_for_fermi_levels_eV": null, "net_spin_μB": 1, "structure": "One Al lies 0.38 Å from a 7-fold site of Zr, with 6 O at 1.85 to 2.18 Å. One Mg lies on a 7-fold site of Zr, with 6 O at 2.06 to 2.33 Å. Those two atoms are 4.27 Å apart. Its largest moments, in μB, are 0.66 on O and 0.33 on O.", "energy_eV": {"HSE06": 5925.143}, "of_which_Kumagai_Oba_correction_eV": 0.84}, {"method": "HSE06", "charge": -3, "stable_for_fermi_levels_eV": [1.98, 5.21], "net_spin_μB": 0, "structure": "One Al lies on a 7-fold site of Zr, with 6 O at 1.87 to 2.24 Å. One Mg lies on a 7-fold site of Zr, with 6 O at 2.02 to 2.50 Å. Those two atoms are 4.11 Å apart.", "energy_eV": {"HSE06": 5926.791}, "of_which_Kumagai_Oba_correction_eV": 1.477, "nearest_atoms": ["Al 0.21 -1.49 -1.39", "Mg -0.21 1.49 1.39", "O -1.32 -0.43 -1.56", "O -0.74 -2.94 -0.51", "O 1.07 -0.43 -0.02", "O -0.44 -2.18 -3.10", "O -1.87 0.38 1.08", "O 1.78 -2.57 -2.09", "O -1.28 3.05 2.18", "O -0.90 2.22 -0.51", "O 0.60 0.03 2.79", "O 1.47 2.57 0.42", "O 1.40 0.04 -2.51", "O 1.13 2.66 3.16", "O 1.65 -2.84 0.66"], "next_state_found": {"method": "HSE06", "higher_by_eV": {"HSE06": 0.05}, "net_spin_μB": 0, "structure": "One Al lies on a 7-fold site of Zr, with 6 O at 1.84 to 2.20 Å. One Mg lies 0.33 Å from a 7-fold site of Zr, with 6 O at 2.07 to 2.54 Å. Those two atoms are 3.60 Å apart."}}], "search": {"charges_tried": [-5, -4, -3, -2, -1, 0, 1, 2], "r2SCAN_relaxations_in_the_small_cell": 655, "r2SCAN_relaxations_in_the_main_cell": 56, "HSE06_relaxations": 48}, "host_crystal": {"lattice": "relaxed in r²SCAN", "primitive_cell_Å": ["5.1540 0.0000 -0.0098", "0.0000 5.2256 0.0000", "-0.8618 0.0000 5.2606"], "atoms_Å": ["Zr 0.9036 0.2201 1.5249", "Zr 3.3885 5.0055 3.7259", "Zr 3.8195 2.8328 1.0956", "Zr 0.4727 2.3927 4.1552", "O -0.1904 3.8812 2.7459", "O 4.4826 1.3444 2.5049", "O 4.0516 1.2684 5.1352", "O 0.2405 3.9572 0.1156", "O 1.6574 0.8734 3.4432", "O 2.6348 4.3522 1.8076", "O 2.2039 3.4861 4.4379", "O 2.0883 1.7394 0.8129"], "static_permittivity_in_r2SCAN_xx_yy_zz": [22.5, 21.0, 16.8], "supercells": {"small": {"atoms": 72, "nearest_image_Å": 9.6}, "main": {"atoms": 144, "nearest_image_Å": 12.5, "matrix": [[-1, -2, -1], [1, -2, 1], [-2, 1, 1]], "k_point": [0.23, -0.23, 0.208]}, "large": {"atoms": 288, "nearest_image_Å": 16}}}, "notes_on_the_results": {"notes_with_values_in_HSE06_unless_they_name_another_method": ["Al_Zr–Mg_Zr(+2) has another spin within 0.1 eV, so its spin is undecided.", "Al_Zr–Mg_Zr(+2) has more bonds between the host's anions than at -3, so its further holes may be held by the rearranged host as much as by the defect.", "Al_Zr–Mg_Zr(+1) has more bonds between the host's anions than at -3, so its further holes may be held by the rearranged host as much as by the defect.", "Al_Zr–Mg_Zr(0) has more of the host's atoms off their sites than at -3, so its further carriers may be held by the rearranged host as much as by the defect.", "Al_Zr–Mg_Zr(-1) has more of the host's atoms off their sites than at -3, so its further carriers may be held by the rearranged host as much as by the defect.", "Al_Zr–Mg_Zr(+1) has a state in which atoms of the host have joined or left their sites to take the further holes, which isn't counted. It would lie under the less positive charges for a Fermi level below 1.23 eV. The state that is given lies 0.94 eV above it.", "Al_Zr–Mg_Zr(+2) has a state in which atoms of the host have joined or left their sites to take the further holes, which isn't counted. It would lie under the less positive charges for a Fermi level below 0.66 eV. The state that is given lies 0.43 eV above it.", "Al_Zr(+1) has a state in which atoms of the host have joined or left their sites to take the further holes, which isn't counted. It would lie under the less positive charges for a Fermi level below 1.12 eV. The state that is given lies 0.79 eV above it.", "Al_Zr(+2) has a state in which atoms of the host have joined or left their sites to take the further holes, which isn't counted. It would lie under the less positive charges for a Fermi level below 1.07 eV.", "Mg_Zr(+2) has more bonds between the host's anions than at -2, so its further holes may be held by the rearranged host as much as by the defect.", "Mg_Zr(+1) has more bonds between the host's anions than at -2, so its further holes may be held by the rearranged host as much as by the defect.", "Mg_Zr(+1) has a state in which atoms of the host have joined or left their sites to take the further holes, which isn't counted. It would lie under the less positive charges for a Fermi level below 0.91 eV. The state that is given lies 0.25 eV above it.", "Mg_Zr(+2) has a state in which atoms of the host have joined or left their sites to take the further holes, which isn't counted. It would lie under the less positive charges for a Fermi level below 0.95 eV. The state that is given lies 1.01 eV above it.", "In HSE06 the host traps a hole by itself, 0.17 eV from the band's edge, so a further one that a defect holds no more than 0.05 eV deeper isn't counted."]}, "run_times": ["search of many r²SCAN relaxations, four at a time, in the small cell, 11 runs (72 atoms): 747 to 2,813 s each on 16 vCPUs (AMD EPYC).", "r²SCAN relaxation, in the main cell, 58 runs: 39 to 582 s each on 8 vCPUs (AMD EPYC, Intel Xeon).", "HSE06 band edges, in the primitive cell (12 atoms): 15 s on 32 vCPUs (AMD EPYC).", "r²SCAN band edges, in the primitive cell, 2 runs (12 atoms): 4 to 33 s each on 32 vCPUs (AMD EPYC).", "HSE06 relaxation, in the main cell, 49 runs: 6 to 27 s each on one H100.", "HSE06 relaxation, in the main cell, which ended unfinished, 2 runs: 37 to 50 s each on one H100.", "r²SCAN relaxation, in the large cell, 6 runs: 4 to 12 s each on one H100.", "PBE0 relaxation, in the main cell, 6 runs: 5 to 12 s each on one H100.", "PBE0 band edges, in the primitive cell (12 atoms): 13 s on 32 vCPUs (AMD EPYC)."]}